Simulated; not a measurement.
{"formula": "BaCaGa4O8", "space_group": "Imm2", "property": "surface energy and band edges", "of": {"face": "(0 1 1)", "terminations": ["O, with 2 Ga at 0.61 Å beneath it as cut", "CaO2, with Ba at 0.34 Å beneath it as cut"]}, "method": {"name": "r²SCAN on a slab", "program": "dft"}, "notes": ["The cut breaks 6.9 Ba–O (2.75 to 3.02 Å), 4.6 Ca–O (2.38 Å) and 4.6 Ga–O (1.85 Å) bonds per nm², besides 4.6 Ca–O (3.13 Å) contacts, for the two new faces together.", "The slab's two sides differ, so its energy and stress are their means, and any pair of numbers is in the order of the terminations.", "The slab is bare and stoichiometric. A learned potential (PET-OMat) chose its cut.", "The remaining notes are on the crystal's structure and ground state.", "The gap in r²SCAN is typically 20 to 30% too narrow, by our tests."], "caution": "Some of these results are doubtful; see the notes after them.", "structure": {"cell": {"a": 8.235, "b": 9.185, "c": 5.159}, "sites": [["Ba", "2a", 0, 0, 0], ["Ca", "2b", 0, 0.5, 0.4207], ["Ga", "8e", 0.2084, 0.3325, 0.9495], ["O", "4c", 0.1925, 0, 0.5633], ["O", "4d", 0, 0.3262, 0.0786], ["O", "8e", 0.2047, 0.3345, 0.5918]], "relaxed_in": "r²SCAN", "starting_structure": "a measured one from the Crystallography Open Database", "slab": {"atoms": 70, "thickness_A": 22.5, "surface_cell": {"a": 6.69, "b": 6.69, "gamma": 104.0}}}, "values": {"mean_surface_energy_J_per_m2": null, "ionisation_energy_eV": null, "electron_affinity_eV": null}, "ground_state": {"method": "r²SCAN", "program": "dft", "energy_above_hull_meV_per_atom": 0, "magnetic_order": "none"}, "notes_on_the_results": {"notes": ["As cut, the slab has an electric field inside, from a polar cut or from charge that passes between its sides, and it wasn't relaxed. Another termination of this face needn't have one. Such a field tilts a slab's levels, and makes its energy depend on its thickness. So its figures are unreliable, and none is given as a value."], "on_the_method": {"known_error": "None applies, since it gives no value."}}, "run_times": {"this_property": ["The learned potential PET-OMat, first guess at the structure, which DFT may not use (14 atoms): 10 s on 4 vCPUs (AMD EPYC).", "The learned potential PET-OMat, screening and relaxations of candidate slabs, 4 runs (at most 128 atoms): from 86 s (1 face) to 7.4 min (12 faces) on 16 vCPUs, summing to 12 min.", "r²SCAN single point, 13 runs (cell with vacuum): from 13 s (28 atoms, 12 k-points) to 59 s (84 atoms, 8 k-points) on 16 vCPUs (AMD EPYC), summing to 6.9 min.", "r²SCAN single point, 9 runs: from 15 s (14 atoms, 54 k-points) to 48 s (56 atoms, 3 k-points, cell with vacuum) on 4 vCPUs (AMD EPYC), summing to 4.3 min.", "r²SCAN relaxation in a fixed cell, 8 runs (cell with vacuum): from 24 s (28 atoms, 12 k-points, 6 steps) to 76 s (84 atoms, 8 k-points, 6 steps) on 16 vCPUs (AMD EPYC), summing to 6.1 min.", "r²SCAN single point with band energies, 4 runs (cell with vacuum): from 57 s (42 atoms, 12 k-points, bands at 29 k-points) to 1.8 min (84 atoms, 8 k-points, bands at 18 k-points) on 16 vCPUs (AMD EPYC), summing to 5.8 min.", "r²SCAN single point with band energies, 2 runs (14 atoms, bands at 1 k-point): 11 s (32 k-points) and 13 s (45 k-points) on 4 vCPUs (AMD EPYC).", "HSE06 single point with band energies (14 atoms, 32 k-points, bands at 1 k-point): 25 s on 16 vCPUs (Intel Xeon).", "HSE06 single point, 4 runs (cell with vacuum): from 4.9 min (28 atoms, 6 k-points) to 15 min (56 atoms, 3 k-points) on 16 vCPUs (AMD EPYC), summing to 40 min.", "Together these used 19 vCPU-hours.", "These runs were for 6 cuts of its faces together."]}}